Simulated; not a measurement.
{"formula": "CoPd6Cu", "space_group": "C2/m", "property": "band gap", "method": {"name": "HSE06, without phonons or spin–orbit coupling", "program": "dft", "known_error": "In our tests HSE06 closed several narrow gaps, of up to 0.3 eV, and an optical one of 0.75 eV. A zero can also be false where the real crystal has a lower symmetry."}, "notes": ["The remaining notes are on the crystal's structure and ground state.", "r²SCAN puts the magnetic metals Cr, Fe and Co too low in energy beside many of their compounds, so one that has been made can seem unstable, most of all where that element is among its competing phases.", "r²SCAN can give a metal moments that are too large, or that the real one lacks, and can choose the wrong order."], "structure": {"cell": {"a": 8.601, "b": 3.831, "c": 7.716, "beta": 116.52}, "sites": [["Co", "2a", 0, 0, 0], ["Pd", "4i", 0.2466, 0, 0.8735], ["Pd", "4i", 0.2502, 0, 0.3752], ["Pd", "4i", 0.4996, 0, 0.7527], ["Cu", "2c", 0, 0, 0.5]], "relaxed_in": "r²SCAN", "starting_structure": "a calculated one from the Alexandria database"}, "values": {"band_gap_eV": 0.0}, "ground_state": {"method": "r²SCAN", "program": "dft", "energy_above_hull_meV_per_atom": 23, "band_gap_eV": 0.0, "magnetic_order": "ferromagnetic"}, "notes_on_the_results": {"notes": ["Neither spin has a gap at the Fermi level in HSE06."]}, "run_times": {"this_property": ["HSE06 single point with band energies (8 atoms, 192 k-points, bands at 13 k-points, spin-polarised): 54 s on 16 vCPUs (AMD EPYC).", "HSE06 single point (8 atoms, 192 k-points, spin-polarised): 22 min on 16 vCPUs (Intel Xeon).", "Together these used 6.0 vCPU-hours."]}}